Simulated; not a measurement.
{"formula": "BaSrMgP2", "space_group": "Cmc2_1", "property": "quasiparticle band gap", "method": {"name": "G₀W₀ from r²SCAN, without phonons or spin–orbit coupling, but for the values that name the coupling", "program": "dft", "known_error": "In our tests on 44 semiconductors without heavy atoms, none an oxide, G₀W₀ from r²SCAN missed the measured band gap by 0.15 eV on average, and was more often too wide."}, "notes": ["For the gap with spin–orbit coupling, each band edge is moved as the coupling moves it in r²SCAN.", "The DFT code gives the quasiparticle levels, and our own scripts extrapolate them in plane waves and k-points and interpolate them onto a denser mesh of k-points.", "Coordinates of k are in the reciprocal axes of the conventional cell."], "values": {"band_gap_eV": 1.99, "gap_type": "indirect", "valence_top_at": "Γ", "conduction_bottom_at": "zone-boundary point k = (0, 1, 0)", "least_direct_gap_eV": 2.18, "least_direct_gap_at": "zone-boundary point k = (0, 1, 0)", "numerical_error_eV": 0.05, "quasiparticle_weight_at_valence_top": 0.75, "quasiparticle_weight_at_conduction_bottom": 0.79, "gap_between_the_same_states_in_r²SCAN_eV": 1.34, "gap_between_the_same_states_with_bare_exchange_eV": 6.5, "band_gap_with_spin_orbit_eV": 1.98, "least_direct_gap_with_spin_orbit_eV": 2.18}, "structure": {"cell": {"a": 4.42, "b": 17.107, "c": 7.478}, "sites": [["Ba", "4a", 0, 0.203, 0], ["Sr", "4a", 0, 0.0341, 0.3181], ["Mg", "4a", 0, 0.4084, 0.1675], ["P", "4a", 0, 0.1631, 0.5862], ["P", "4a", 0, 0.445, 0.5211]], "relaxed_in": "r²SCAN+rVV10", "starting_structure": "a calculated one from the Open Quantum Materials Database"}, "ground_state": {"method": "r²SCAN+rVV10", "program": "dft", "energy_above_hull_meV_per_atom": 0, "band_gap_eV": 1.31, "magnetic_order": "none"}, "notes_on_the_results": {"notes": ["G₀W₀ starts from r²SCAN without rVV10, whose gap on this structure is 1.34 eV.", "On 80 k-points, with the screening and the empty bands cut off at 100 eV, G₀W₀'s gap is an unconverged 1.86 eV. Extrapolating the mesh, from 36 and 80 points, changes that by 0.00 eV. Extrapolating the basis, by runs with harder PAW files and cutoffs of up to 260 eV on a coarser mesh, and by a remainder that is fitted to higher cutoffs in small cells, changes it by +0.12 eV. The numerical error is about ±0.05 eV, mostly from the basis.", "Spin–orbit coupling changes r²SCAN's gap by under 0.02 eV."]}, "run_times": {"this_property": ["G₀W₀@r²SCAN quasiparticle energies with their ground state, 2 runs (10 atoms): 41 s (36 k-points, 682 bands, 100 eV screening cutoff) and 62 s (4 k-points, 2,731 bands, 260 eV screening cutoff) on 16 vCPUs (AMD EPYC).", "G₀W₀@r²SCAN quasiparticle energies with their ground state (10 atoms, 80 k-points, 682 bands, 100 eV screening cutoff): 77 s on 60 vCPUs (AMD EPYC).", "G₀W₀@r²SCAN quasiparticle energies with their ground state, 3 runs (10 atoms, 4 k-points): from 15 s (682 bands, 100 eV screening cutoff) to 50 s (1,400 bands, 165 eV screening cutoff) on 4 vCPUs (AMD EPYC), summing to 84 s.", "r²SCAN+rVV10 single point with band energies, 2 runs (10 atoms, 45 k-points): 8 s (bands at 1 k-point) and 15 s (bands at 25 k-points) on 4 vCPUs (AMD EPYC).", "r²SCAN single point, 2 runs (10 atoms): 9 s (45 k-points) and 19 s (160 k-points) on 4 vCPUs (AMD EPYC).", "r²SCAN single point with band energies, 3 runs (10 atoms, 45 k-points): from 10 s (bands at 8 k-points) to 23 s (bands at 62 k-points) on 4 vCPUs (AMD EPYC), summing to 44 s.", "r²SCAN+SOC single point with band energies (10 atoms, 45 k-points, with a search for the band edges over many further k-points): 14 s on 16 vCPUs (AMD EPYC).", "r²SCAN single point with band energies (10 atoms, 45 k-points, bands at 1 k-point): 7 s on 4 vCPUs (AMD EPYC).", "Together these used 2.0 vCPU-hours."]}}